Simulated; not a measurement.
{"formula": "LuPt3", "space_group": "Pm-3m", "property": "relaxed structure and ground state", "method": {"name": "PBEsol", "program": "dft", "in_general": "The crystal is relaxed with density functional theory in a plane-wave PAW code, using PBEsol, a GGA functional, with spin. DFT starts from a learned potential's guess (PET-MAD or PET-OMat) where that lies near the starting structure, and from the starting structure too where the guess goes far. A few collinear magnetic orders are tried wherever a moment survives, and the relaxation keeps the starting symmetry unless such an order lowers it. All this is at 0 K, for perfectly ordered crystals, without zero-point energy, spin–orbit coupling, a Hubbard U or long-range dispersion forces."}, "values": {"volume_Å3_per_atom": 16.29, "density_g_per_cm3": 19.37, "formation_energy_eV_per_atom": -1.041, "band_gap_eV": 0.0, "magnetic_order": "none"}, "structure": {"cell": {"a": 4.024}, "sites": [["Lu", "1a", 0, 0, 0], ["Pt", "3c", 0, 0.5, 0.5]], "relaxed_in": "PBEsol", "starting_structure": "a measured one from the Crystallography Open Database", "before_relaxation": {"space_group": "Pm-3m", "cell": {"a": 4.027}, "sites": [["Lu", "1a", 0, 0, 0], ["Pt", "3c", 0, 0.5, 0.5]]}}, "measured": ["Measured at an unlisted temperature: a = 4.027 Å (Erdmann and Keller, Journal of Solid State Chemistry 7, 40, 1973; COD 1523563). The relaxed volume is 0.2% smaller."], "notes_on_the_results": {"notes": ["Relaxed LuPt₃: space group Pm-3m, 4 atoms in the primitive cell, 16.29 Å³ per atom, 19.37 g/cm³", "Neighbours: Lu has 12 Pt at 2.85 Å [cuboctahedron]. Pt has 4 Lu at 2.85 Å and 8 Pt at 2.85 Å [cuboctahedron].", "Formation energy: −1.041 eV per atom, from hcp Lu (space group P6_3/mmc) and fcc Pt (space group Fm-3m).", "Magnetism: no moments. No lower state came from starting with parallel spins.", "Band gap (PBEsol): none, so it is a metal. The density of states at the Fermi level, averaged over about 0.1 eV, is 0.76 per eV per atom."]}, "run_times": {"this_calculation": ["PBEsol single point, 4 runs (4 atoms): from 3 s (128 k-points, spin-polarised) to 5 s (500 k-points, spin-polarised, light settings) on 4 vCPUs, summing to 17 s.", "PBEsol relaxation, 2 runs (4 atoms, 5 steps): 11 s (9×9×9 k-mesh) and 12 s (3,456 k-points) on 4 vCPUs (Intel Xeon).", "PBEsol single point with band energies (4 atoms, 686 k-points, bands at 140 k-points): 6 s on 4 vCPUs (Intel Xeon).", "Together these used 3.1 vCPU-minutes."]}}